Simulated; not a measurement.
{"material": "P-6m2 ZrTe(10-10) on P4/nmm ZrSiSe(001)", "family": "joints between two conductors", "design": {"substrate": "ZrSiSe", "film": "ZrTe", "fit": 1}, "method": "One abrupt interface between two stoichiometric slabs in vacuum, at 0 K, with the film strained to the substrate. Indices are on the axes of each space group's standard setting. Each crystal was relaxed beforehand in r²SCAN+rVV10 in VASP. The learned potential PET-MAD ranked its faces and endings, and with D3 chose the arrangement, and but for magnetic metals and some other magnets set the film's thinning and inner displacements and each slab's far face, which DFT holds as they are. r²SCAN+rVV10 in our DFT code (PAW, 480 eV, dipole correction) relaxed up to 6 Å on each side of the interface, and the same atoms of each slab alone, for up to three pairs of endings. The values are those of the pair with the highest work of separation less the cost of its two cuts, which is the potential's less what the bare slabs gain in DFT.", "check_against_measurements": {"summary": "The works were compared with published values for 30 pairs. The 6 pairs of solid elements, whose values rest on estimated surface energies, were 0.27 J/m² off (root mean square), but the 24 of a metal on a carbide, nitride or boride, mostly measured as liquid drops and then raised by 28% (the median by which the solid metals' calculated surface energies exceed their liquids' measured surface tensions), were 1.3 J/m² too high on average, and their differences hardly beat predicting none (1.15 against 1.26 J/m²). The work functions of 41 faces, nearly all of elements, were 0.31 eV off, and 0.11 eV too low on average. Works between other compounds, and the distance, are unchecked. About a fifth of the library was added after this comparison: most of its magnets, ordered alloys and semimetals, every crystal of over 24 atoms, and those with Pr, Nd or a noble gas.", "properties": {"work of separation": {"bar": "missed, with an error in a change of 1.18 J/m², against a bar of 0.45 and 1.44 for predicting no change", "least_change_taken_as_resolved": "1.45 J/m²"}, "contact potential": {"bar": "missed, with an error in a change of 0.41 eV, against a bar of 0.30 and 0.82 for predicting no change", "least_change_taken_as_resolved": "0.45 eV"}}}, "warnings": ["Nothing tests how far the two crystals would react in time, or whether this interface could be grown. Other faces, endings or oxygen contents can give very different values."], "caution": "Some of these results are doubtful; see the notes after them.", "substrate": {"formula": "ZrSiSe", "space_group": "P4/nmm", "lattice_lengths_A": [3.61, 3.61, 8.538], "face": "(001)", "cells_in_the_ending": 1, "outer_planes_before_relaxing": "Se, Zr at 1.0 Å", "on_the_relaxed_bare_face": "each element's outermost atom lies at a depth of 0.0 Å for Se, 1.1 Å for Zr and 3.3 Å for Si", "bare_work_function_eV": 4.91}, "film": {"formula": "ZrTe", "space_group": "P-6m2", "lattice_lengths_A": [3.785, 3.785, 3.873], "face": "(10-10)", "cells_in_the_ending": 1, "outer_planes_before_relaxing": "Te, Zr at 1.1 Å", "on_the_relaxed_bare_face": "each element's outermost atom lies at a depth of 0.0 Å for Te and 1.2 Å for Zr", "note": "The lattice lengths are the unstrained crystal's, and the bare levels the strained film's.", "bare_work_function_eV": 4.62}, "fit": "8 cells of ZrTe(10-10) on 9 of ZrSiSe(001), with [1-213] along [100], in 117.3 Å² and 172 atoms; the film is strained by +1.1% and −1.2% in the plane and +0.3% along its normal", "values": {"work_of_separation_J_per_m2": 0.28, "shortest_distance_across_A": 3.6, "contact_potential_eV": -0.3}, "standard_errors": {}, "definitions": {"work_of_separation_J_per_m2": "The energy to part the interface into two relaxed slabs, with the film still strained.", "shortest_distance_across_A": "The shortest distance between an atom of the substrate and one of the film.", "contact_potential_eV": "The film's work function less the substrate's, on the bare faces that join."}, "search": ["the learned potential PET-MAD, with D3's dispersion, relaxed 32 placings, and has a work of separation of 0.30 J/m² for this one", "ZrSiSe ends, before relaxing and in one cell of its face, in Se, Zr at 1.0 Å", "ZrTe ends, before relaxing and in one cell of its face, in Te, Zr at 1.1 Å"], "other_endings": [], "bonding": "shortest distance across 3.60 Å (Te–Se, the film's atom first); contacts within 1.17 times their covalent radii and 0.7 Å of both atoms' shortest: none", "structure": {"cell_A": [[10.829, 0.0, 0.0], [0.0, 10.829, 0.0], [0.0, 0.0, 43.2]], "symbols": "Se Zr Si Si Zr Se Se Zr Si Si Zr Se Se Zr Si Si Zr Se Se Zr Si Si Zr Se Se Zr Si Si Zr Se Se Zr Si Si Zr Se Se Zr Si Si Zr Se Se Zr Si Si Zr Se Se Zr Si Si Zr Se Se Zr Si Si Zr Se Se Zr Si Si Zr Se Se Zr Si Si Zr Se Se Zr Si Si Zr Se Se Zr Si Si Zr Se Se Zr Si Si Zr Se Se Zr Si Si Zr Se Se Zr Si Si Zr Se Se Zr Si Si Zr Se Zr Te Zr Te Zr Te Zr Te Zr Te Zr Te Zr Te Zr Te Zr Te Zr Te Zr Te Zr Te Zr Te Zr Te Zr Te Zr Te Zr Te Zr Te Zr Te Zr Te Zr Te Zr Te Zr Te Zr Te Zr Te Zr Te Zr Te Zr Te Zr Te Zr Te Zr Te Zr Te", "substrate_atoms": 108, "positions_from_the_learned_potential_A": [[1.8, 0.0, 6.96], [10.83, 1.81, 8.08], [10.83, 0.0, 10.23], [1.8, 1.8, 10.23], [1.8, 0.0, 12.38], [0.0, 1.8, 13.42], [1.8, 0.0, 15.58], [0.0, 1.8, 16.61], [10.83, 10.83, 18.76], [1.8, 1.81, 18.77], [1.8, 0.0, 20.91], [10.82, 1.81, 22.01], [1.8, 3.61, 6.96], [10.83, 5.42, 8.08], [10.83, 3.61, 10.23], [1.8, 5.41, 10.23], [1.8, 3.61, 12.38], [0.0, 5.41, 13.42], [1.8, 3.61, 15.58], [0.0, 5.41, 16.61], [0.0, 3.61, 18.76], [1.8, 5.41, 18.76], [1.81, 3.61, 20.91], [10.82, 5.41, 22.0], [1.8, 7.22, 6.96], [10.83, 9.03, 8.08], [10.83, 7.22, 10.23], [1.8, 9.02, 10.23], [1.8, 7.22, 12.38], [0.0, 9.02, 13.42], [1.8, 7.22, 15.58], [0.0, 9.02, 16.61], [10.83, 7.22, 18.76], [1.8, 9.02, 18.76], [1.8, 7.22, 20.91], [0.01, 9.02, 22.05], [5.41, 0.0, 6.96], [3.61, 1.81, 8.08], [3.61, 0.0, 10.23], [5.41, 1.8, 10.23], [5.41, 0.0, 12.38], [3.61, 1.8, 13.42], [5.41, 0.0, 15.58], [3.61, 1.8, 16.61], [3.61, 0.0, 18.76], [5.41, 1.81, 18.76], [5.42, 0.0, 20.91], [3.61, 1.8, 22.04], [5.41, 3.61, 6.96], [3.61, 5.42, 8.08], [3.61, 3.61, 10.23], [5.41, 5.41, 10.23], [5.41, 3.61, 12.38], [3.61, 5.41, 13.42], [5.41, 3.61, 15.58], [3.61, 5.41, 16.61], [3.61, 3.61, 18.77], [5.41, 5.41, 18.76], [5.41, 3.61, 20.91], [3.61, 5.42, 22.05], [5.41, 7.22, 6.96], [3.61, 9.03, 8.08], [3.61, 7.22, 10.23], [5.41, 9.02, 10.23], [5.41, 7.22, 12.38], [3.61, 9.02, 13.42], [5.41, 7.22, 15.58], [3.61, 9.02, 16.61], [3.61, 7.22, 18.76], [5.41, 9.02, 18.76], [5.42, 7.22, 20.91], [3.61, 9.02, 21.96], [9.02, 0.0, 6.96], [7.22, 1.81, 8.08], [7.22, 0.0, 10.23], [9.02, 1.8, 10.23], [9.02, 0.0, 12.38], [7.22, 1.8, 13.42], [9.02, 0.0, 15.58], [7.22, 1.8, 16.61], [7.22, 10.83, 18.76], [9.02, 1.8, 18.76], [9.03, 10.83, 20.91], [7.23, 1.81, 22.01], [9.02, 3.61, 6.96], [7.22, 5.42, 8.08], [7.22, 3.61, 10.23], [9.02, 5.41, 10.23], [9.02, 3.61, 12.38], [7.22, 5.41, 13.42], [9.02, 3.61, 15.58], [7.22, 5.41, 16.61], [7.22, 3.61, 18.76], [9.02, 5.42, 18.76], [9.03, 3.61, 20.91], [7.23, 5.41, 22.01], [9.02, 7.22, 6.96], [7.22, 9.03, 8.08], [7.22, 7.22, 10.23], [9.02, 9.02, 10.23], [9.02, 7.22, 12.38], [7.22, 9.02, 13.42], [9.02, 7.22, 15.58], [7.22, 9.02, 16.61], [7.22, 7.22, 18.76], [9.02, 9.02, 18.77], [9.02, 7.22, 20.91], [7.21, 9.02, 22.05], [7.68, 4.89, 36.24], [7.68, 2.18, 35.49], [9.02, 6.23, 33.27], [9.02, 3.52, 32.16], [7.67, 4.87, 29.98], [7.67, 2.17, 28.86], [9.0, 6.21, 26.67], [9.01, 3.52, 25.38], [2.26, 4.89, 36.24], [2.26, 2.18, 35.49], [3.61, 6.23, 33.27], [3.61, 3.52, 32.16], [2.25, 4.87, 29.98], [2.25, 2.17, 28.87], [3.59, 6.22, 26.7], [3.6, 3.52, 25.45], [4.97, 2.18, 36.24], [4.97, 10.3, 35.49], [6.31, 3.52, 33.27], [6.31, 0.82, 32.16], [4.96, 2.17, 29.98], [4.96, 10.29, 28.89], [6.31, 3.52, 26.67], [6.3, 0.8, 25.44], [7.68, 10.3, 36.24], [7.68, 7.59, 35.49], [9.02, 0.81, 33.27], [9.02, 8.94, 32.16], [7.67, 10.29, 29.98], [7.67, 7.58, 28.88], [9.02, 0.81, 26.67], [9.02, 8.93, 25.45], [10.38, 2.18, 36.24], [10.38, 10.3, 35.49], [0.9, 3.52, 33.27], [0.9, 0.82, 32.16], [10.37, 2.17, 29.98], [10.37, 10.29, 28.87], [0.89, 3.51, 26.67], [0.91, 0.79, 25.44], [2.26, 10.3, 36.24], [2.26, 7.59, 35.49], [3.61, 0.81, 33.27], [3.61, 8.94, 32.16], [2.25, 10.29, 29.99], [2.25, 7.58, 28.89], [3.61, 0.81, 26.69], [3.6, 8.93, 25.51], [4.97, 7.59, 36.24], [4.97, 4.89, 35.49], [6.31, 8.94, 33.27], [6.31, 6.23, 32.16], [4.96, 7.58, 29.99], [4.96, 4.87, 28.87], [6.31, 8.94, 26.7], [6.29, 6.24, 25.45], [10.38, 7.59, 36.24], [10.38, 4.89, 35.49], [0.9, 8.94, 33.27], [0.9, 6.23, 32.16], [10.38, 7.58, 29.98], [10.37, 4.87, 28.86], [0.89, 8.92, 26.7], [0.9, 6.23, 25.45]], "relaxed_positions_A": [[1.8, 0.0, 6.96], [10.83, 1.81, 8.08], [10.83, 0.0, 10.23], [1.8, 1.8, 10.23], [1.8, 0.0, 12.38], [0.0, 1.8, 13.42], [1.8, 0.0, 15.58], [0.0, 1.8, 16.61], [10.83, 10.83, 18.77], [1.8, 1.81, 18.77], [1.8, 0.0, 20.91], [10.82, 1.81, 22.01], [1.8, 3.61, 6.96], [10.83, 5.42, 8.08], [10.83, 3.61, 10.23], [1.8, 5.41, 10.23], [1.8, 3.61, 12.38], [0.0, 5.41, 13.42], [1.8, 3.61, 15.58], [0.0, 5.41, 16.61], [0.0, 3.61, 18.76], [1.8, 5.41, 18.77], [1.8, 3.61, 20.91], [10.82, 5.41, 22.0], [1.8, 7.22, 6.96], [10.83, 9.03, 8.08], [10.83, 7.22, 10.23], [1.8, 9.02, 10.23], [1.8, 7.22, 12.38], [0.0, 9.02, 13.42], [1.8, 7.22, 15.58], [0.0, 9.02, 16.61], [10.83, 7.22, 18.77], [1.8, 9.02, 18.76], [1.8, 7.22, 20.91], [0.01, 9.02, 22.04], [5.41, 0.0, 6.96], [3.61, 1.81, 8.08], [3.61, 0.0, 10.23], [5.41, 1.8, 10.23], [5.41, 0.0, 12.38], [3.61, 1.8, 13.42], [5.41, 0.0, 15.58], [3.61, 1.8, 16.61], [3.61, -0.0, 18.76], [5.41, 1.81, 18.77], [5.42, 0.0, 20.91], [3.61, 1.79, 22.04], [5.41, 3.61, 6.96], [3.61, 5.42, 8.08], [3.61, 3.61, 10.23], [5.41, 5.41, 10.23], [5.41, 3.61, 12.38], [3.61, 5.41, 13.42], [5.41, 3.61, 15.58], [3.61, 5.41, 16.61], [3.61, 3.61, 18.77], [5.41, 5.41, 18.77], [5.41, 3.61, 20.92], [3.61, 5.43, 22.05], [5.41, 7.22, 6.96], [3.61, 9.03, 8.08], [3.61, 7.22, 10.23], [5.41, 9.02, 10.23], [5.41, 7.22, 12.38], [3.61, 9.02, 13.42], [5.41, 7.22, 15.58], [3.61, 9.02, 16.61], [3.61, 7.22, 18.76], [5.41, 9.02, 18.76], [5.42, 7.22, 20.91], [3.61, 9.03, 21.98], [9.02, 0.0, 6.96], [7.22, 1.81, 8.08], [7.22, 0.0, 10.23], [9.02, 1.8, 10.23], [9.02, 0.0, 12.38], [7.22, 1.8, 13.42], [9.02, 0.0, 15.58], [7.22, 1.8, 16.61], [7.22, 10.83, 18.77], [9.02, 1.8, 18.76], [9.02, 10.83, 20.92], [7.23, 1.81, 22.01], [9.02, 3.61, 6.96], [7.22, 5.42, 8.08], [7.22, 3.61, 10.23], [9.02, 5.41, 10.23], [9.02, 3.61, 12.38], [7.22, 5.41, 13.42], [9.02, 3.61, 15.58], [7.22, 5.41, 16.61], [7.22, 3.61, 18.76], [9.02, 5.42, 18.76], [9.02, 3.61, 20.9], [7.23, 5.41, 22.01], [9.02, 7.22, 6.96], [7.22, 9.03, 8.08], [7.22, 7.22, 10.23], [9.02, 9.02, 10.23], [9.02, 7.22, 12.38], [7.22, 9.02, 13.42], [9.02, 7.22, 15.58], [7.22, 9.02, 16.61], [7.22, 7.22, 18.77], [9.02, 9.02, 18.77], [9.02, 7.22, 20.91], [7.21, 9.02, 22.04], [7.67, 4.88, 36.27], [7.67, 2.18, 35.52], [9.02, 6.23, 33.29], [9.02, 3.52, 32.19], [7.66, 4.87, 29.98], [7.66, 2.16, 28.89], [9.01, 6.22, 26.73], [9.02, 3.52, 25.47], [2.26, 4.88, 36.27], [2.26, 2.18, 35.52], [3.6, 6.23, 33.29], [3.6, 3.52, 32.19], [2.25, 4.87, 29.99], [2.25, 2.17, 28.91], [3.6, 6.22, 26.76], [3.6, 3.52, 25.52], [4.97, 2.17, 36.27], [4.97, 10.3, 35.52], [6.31, 3.52, 33.29], [6.31, 0.81, 32.19], [4.96, 2.16, 29.99], [4.96, 10.29, 28.92], [6.31, 3.52, 26.73], [6.3, 0.8, 25.52], [7.67, 10.3, 36.27], [7.67, 7.59, 35.52], [9.02, 0.81, 33.29], [9.02, 8.93, 32.19], [7.66, 10.29, 29.99], [7.66, 7.58, 28.91], [9.02, 0.81, 26.72], [9.02, 8.93, 25.52], [10.38, 2.17, 36.27], [10.38, 10.3, 35.52], [0.9, 3.52, 33.29], [0.9, 0.81, 32.19], [10.37, 2.16, 29.98], [10.37, 10.29, 28.91], [0.89, 3.51, 26.73], [0.91, 0.79, 25.52], [2.26, 10.3, 36.27], [2.26, 7.59, 35.52], [3.6, 0.81, 33.29], [3.6, 8.93, 32.19], [2.25, 10.29, 29.99], [2.25, 7.58, 28.92], [3.6, 0.81, 26.75], [3.6, 8.93, 25.58], [4.97, 7.59, 36.27], [4.97, 4.88, 35.52], [6.31, 8.93, 33.29], [6.31, 6.23, 32.19], [4.96, 7.58, 29.99], [4.96, 4.87, 28.91], [6.31, 8.93, 26.75], [6.29, 6.24, 25.53], [10.38, 7.59, 36.27], [10.38, 4.88, 35.52], [0.9, 8.93, 33.29], [0.9, 6.23, 32.19], [10.37, 7.58, 29.99], [10.37, 4.87, 28.9], [0.89, 8.93, 26.75], [0.9, 6.23, 25.53]], "largest_force_eV_per_A": 0.011}, "notes_on_the_results": {"warnings": ["ZrSiSe has few states at its Fermi level, which its faces, strain or doping can therefore move, and it's calculated without spin–orbit coupling."]}, "run_times": ["structure search with the learned potential PET-MAD and D3 (172 atoms): 143 s on 16 vCPUs (AMD EPYC).", "r²SCAN+rVV10 relaxation of a slab in our DFT code, 2 runs (108 to 172 atoms): 271 to 667 s each on 16 vCPUs (Intel Xeon).", "r²SCAN+rVV10 single point of a slab in our DFT code (172 atoms): 897 s on 60 vCPUs (Intel Xeon).", "r²SCAN+rVV10 single point of a slab in our DFT code (108 atoms): 344 s on 16 vCPUs (Intel Xeon).", "r²SCAN+rVV10 relaxation of a slab in our DFT code (64 atoms): 290 s on 16 vCPUs (Intel Xeon).", "r²SCAN+rVV10 single point of a slab in our DFT code (64 atoms): 785 s on 16 vCPUs (Intel Xeon)."]}